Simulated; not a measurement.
{"formula": "La2ScRh4As3", "space_group": "P-4m2", "property": "orbital make-up of the electronic states", "method": {"name": "r²SCAN, with Löwdin's projections of the states", "program": "our DFT code", "known_error": "In our tests on 61 crystals, our DFT code and VASP agreed within 0.05 eV on a centre and 1 point on a share nine times in ten, but another choice of orbitals often changes a share by 10 to 60% of itself, and typically moves a centre by 0.1 eV, or by 0.3 for an early metal's d and 0.7 for a metal's p."}, "notes": ["Our DFT code projects the states on free atoms' orbitals, made orthogonal by Löwdin's method, and our own script averages over energy, so counts and shares are approximate.", "A shell's centre is the mean energy of the middle 80% of its filled states, over all its element's atoms, and its marks are the means around their 10% and 90% points. Its count includes its share of the bonds, so a formally empty shell has one too.", "Energies are from the Fermi level, and states are counted down to −12 eV, or −17 for La 5d, Sc 3d, As 4s and As 4p. A shell may have gaps between its marks, so its centre is a mean and needn't be a level. Weight in a distant band can pull a mark far out, and the centre too.", "Densities of states are of both spins, and are converged to about 5%, except beside narrow peaks and in dips. Those at the Fermi level are averaged over about 0.1 eV, so beside a steep edge they take in its tail.", "The rest of the states lies in shells that aren't named, such as most elements' outer s, or in no orbital, as between the atoms. Most metals' empty p shells aren't projected on, so their neighbours' counts and shares take in part of that weight.", "The d shells of La and Sc are wide enough to take in part of the neighbours' states, so their weight in the filled states and at the Fermi level can be too high.", "The f shell of La is empty in the free atom, so its count is mixed in from other states, and its weight in the filled states and at the Fermi level depends much on the projection."], "values": {"filled_shells": {"La 5d": {"electrons_per_atom": 2.1, "centre_eV": -2.78, "lower_mark_eV": null, "upper_mark_eV": -0.4}, "La 4f": {"electrons_per_atom": 0.2, "centre_eV": -1.95, "lower_mark_eV": -4.6, "upper_mark_eV": -0.3}, "Sc 3d": {"electrons_per_atom": 1.8, "centre_eV": -2.54, "lower_mark_eV": -5.7, "upper_mark_eV": -0.4}, "Rh 4d": {"electrons_per_atom": 8.3, "centre_eV": -2.83, "lower_mark_eV": -4.9, "upper_mark_eV": -1.3}, "As 4s": {"electrons_per_atom": 1.5, "centre_eV": -11.93, "lower_mark_eV": -12.3, "upper_mark_eV": -8.0}, "As 4p": {"electrons_per_atom": 3.5, "centre_eV": -4.22, "lower_mark_eV": -5.8, "upper_mark_eV": -1.0}}, "states_at_the_fermi_level_per_eV_per_atom": 0.6, "mean_states_per_eV_per_atom_in_ranges_from_the_fermi_level": {"−1.5 to 0 eV": 0.56, "−0.3 to 0 eV": 0.47, "0 to 0.3 eV": 0.64, "0 to 1.5 eV": 0.54}, "shares_at_the_fermi_level_percent": {"Rh 4d": 37, "La 5d": 24, "As 4p": 15, "Sc 3d": 12, "La 4f": 3, "As 4s": 1, "the rest": 9}, "states_at_the_fermi_level_per_eV_per_atom_of_its_element": {"La 5d": 0.72, "La 4f": 0.093, "Sc 3d": 0.71, "Rh 4d": 0.55, "As 4s": 0.019, "As 4p": 0.3}}, "structure": {"cell": {"a": 4.128, "c": 11.116}, "sites": [["La", "2g", 0, 0.5, 0.2636], ["Sc", "1a", 0, 0, 0], ["Rh", "1c", 0.5, 0.5, 0.5], ["Rh", "1d", 0, 0, 0.5], ["Rh", "2g", 0, 0.5, 0.8521], ["As", "1b", 0.5, 0.5, 0], ["As", "2g", 0, 0.5, 0.6295]], "relaxed_in": "r²SCAN", "starting_structure": "a calculated one from the Alexandria database"}, "ground_state": {"method": "r²SCAN", "program": "our DFT code", "energy_above_hull_meV_per_atom": 76, "magnetic_order": "none"}, "notes_on_the_results": {"notes": ["Part of La 5d lies far down, among the s bands, which pull its lower mark down to −7.7 eV, so that isn't given as a value.", "Within 1.5 eV of the Fermi level the density of states, per eV and atom and averaged over about 0.1 eV, is highest (0.81) at +0.40 eV. Within 1.5 eV of the Fermi level it is lowest (0.26) at +1.15 eV."]}, "run_times": {"this_property": ["Our DFT code, r²SCAN single point with density of states (10 atoms, 324 k-points, 1,536-point k-mesh for the density of states): 40 s on 16 vCPUs (AMD EPYC)."]}}